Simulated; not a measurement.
{"formula": "Ga2TaSbO8", "space_group": "Cmmm", "property": "dielectric response", "method": {"name": "r²SCAN perturbation theory, at 0 K", "program": "dft", "known_error": "In our tests against measurements, in r²SCAN, electronic permittivities under 5, in transition metals' compounds, were typically 10% off (4 crystals), and static ones from 20 to 40 were 16% off (20, mostly measured at room temperature)."}, "notes": ["The indices and the reflectance, at normal incidence, hold well below the gap and above the vibrations, and the polarisability is by Clausius and Mossotti's relation. A single permittivity is a mean over directions, and the single index and the reflectance follow from the mean electronic permittivity. The principal indices are listed lowest first, and the birefringence is their spread.", "Tensors have x along a and y in the plane of a and b, and a Born tensor is that of the atom at its site's listed position, with a row for each direction of the field. An element's sites are numbered in the structure's order.", "The listed frequencies are harmonic, at Γ and transverse, with each degenerate set given once. Stability away from Γ wasn't calculated.", "The values leave out spin–orbit coupling.", "The remaining notes are on the crystal's structure and ground state.", "The gap in r²SCAN is typically 20 to 30% too narrow, by our tests."], "caution": "Some of these results are doubtful; see the notes after them.", "structure": {"cell": {"a": 6.42, "b": 6.611, "c": 6.118}, "sites": [["Ga", "4k", 0, 0, 0.2489], ["Ta", "2b", 0.5, 0, 0], ["Sb", "2c", 0.5, 0, 0.5], ["O", "4g", 0.1947, 0, 0], ["O", "4h", 0.195, 0, 0.5], ["O", "8n", 0, 0.3047, 0.2494]], "relaxed_in": "r²SCAN", "starting_structure": "a calculated one from the Alexandria database"}, "values": {"static_permittivity": 23.5, "electronic_permittivity": 4.42, "ionic_permittivity": 19.1, "refractive_index": 2.1, "principal_refractive_indices": [1.967, 2.144, 2.191], "birefringence": 0.224, "reflectance_below_the_gap": 0.126, "electronic_polarisability_Å3_per_formula_unit": 16.5, "static_permittivity_tensor": [[21.2, 0, 0], [0, 30.1, 0], [0, 0, 19.2]], "electronic_permittivity_tensor": [[4.6, 0, 0], [0, 3.87, 0], [0, 0, 4.8]], "born_charges_e": [{"site": "Ga", "mean": 3.78, "tensor": [[3.82, 0, 0], [0, 4.0, 0], [0, 0, 3.52]]}, {"site": "Ta", "mean": 6.65, "tensor": [[7.19, 0, 0], [0, 5.05, 0], [0, 0, 7.72]]}, {"site": "Sb", "mean": 4.79, "tensor": [[4.67, 0, 0], [0, 3.48, 0], [0, 0, 6.21]]}, {"site": "O1", "mean": -2.55, "tensor": [[-4.33, 0, 0], [0, -1.37, 0], [0, 0, -1.95]]}, {"site": "O2", "mean": -2.13, "tensor": [[-2.78, 0, 0], [0, -1.3, 0], [0, 0, -2.31]]}, {"site": "O3", "mean": -2.41, "tensor": [[-1.32, 0, 0], [0, -2.8, 0.35], [0, 0.57, -3.12]]}], "infrared_active_frequencies_cm-1": [61, 143, 175, 231, 245, 278, 294, 297, 334, 381, 500, 517, 522, 557, 564, 625, 660], "permittivity_that_each_adds": [4.77, 0.85, 0.47, 2.46, 3.68, 0.93, 0.02, 0.51, 0.39, 3.25, 0.6, 0.17, 0.0, 0.02, 0.54, 0.4, 0.01], "other_optical_frequencies_cm-1": [143, 171, 188, 307, 312, 316, 316, 398, 422, 505, 519, 569, 611, 687, 747, 838], "highest_polar_longitudinal_frequency_cm-1": 795}, "ground_state": {"method": "r²SCAN", "program": "dft", "energy_above_hull_meV_per_atom": 43, "magnetic_order": "none"}, "notes_on_the_results": {"notes": ["The k-mesh may be coarse for the vibrations. It wasn't refined further, since a small error in their forces would change the static permittivity by under 4%.", "Of the 19.1 that the ions add to the mean permittivity, 4.77 comes from the vibration at 61 cm⁻¹ (kinetic energy 50% Ta and 43% Sb), 3.68 from that at 245 cm⁻¹ (57% O and 42% Ga) and 3.25 from that at 381 cm⁻¹ (67% O, 18% Ga and 14% Sb). The polar vibrations' mean frequency, weighted by what each adds and taken over inverse squares, is 112 cm⁻¹.", "The lowest optical vibration's kinetic energy is 50% Ta and 43% Sb, and the highest one's 100% O.", "The structure's symmetry forbids piezoelectricity."]}, "run_times": {"this_property": ["r²SCAN DFPT Γ-point phonons, permittivity and Born charges with their ground state (12 atoms, 108 k-points, further k-points of its own for the field's response): 22 s on 16 vCPUs (Intel Xeon)."]}}